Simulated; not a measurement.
{"formula": "Hf4Ti2C3S3", "space_group": "C2/c", "property": "electric field gradients and quadrupole couplings", "method": {"name": "r²SCAN", "program": "dft", "known_error": "In our tests on 74 crystals, 83 quadrupole couplings of various elements lay typically 10% from the measured ones, and within 25% four times in five, though small ones can be far off."}, "notes": ["The gradients are for atoms at rest. Vzz is the tensor's principal value of largest size. A coupling is the size of eQVzz/h, for the isotope's tabulated quadrupole moment Q (Stone, IAEA, INDC(NDS)-0833, 2021). A site's number counts its element's sites in the structure's order.", "Spin–orbit coupling is left out, which can move the gradients at and beside Hf. In our tests it moved some heavy elements' by next to nothing, and Bi's in Bi₂Se₃ by over half."], "structure": {"cell": {"a": 9.984, "b": 5.765, "c": 12.249, "beta": 105.75}, "sites": [["Hf", "8f", 0.117, 0.0839, 0.1014], ["Hf", "8f", 0.2166, 0.0826, 0.3987], ["Ti", "8f", 0.0512, 0.4173, 0.9057], ["C", "4c", 0.25, 0.25, 0], ["C", "8f", 0.082, 0.254, 0.5], ["S", "4e", 0, 0.9045, 0.25], ["S", "8f", 0.1605, 0.4225, 0.2497]], "relaxed_in": "r²SCAN", "starting_structure": "a calculated one from the Open Quantum Materials Database"}, "values": {"sites": {"Hf1": {"Vzz_1e21_V_per_m2": 1.97, "asymmetry": 0.72, "isotope": "177Hf", "quadrupole_coupling_size_MHz": 160, "highest_NQR_line_MHz": 32.5}, "Hf2": {"Vzz_1e21_V_per_m2": 2.01, "asymmetry": 0.69, "isotope": "177Hf", "quadrupole_coupling_size_MHz": 164, "highest_NQR_line_MHz": 33.4}, "Ti": {"Vzz_1e21_V_per_m2": 1.47, "asymmetry": 0.35, "Vzz_axis": "at 63° to its shortest bond (to C)", "isotope": "49Ti", "quadrupole_coupling_size_MHz": 8.78, "highest_NQR_line_MHz": 1.86}, "C1": {"Vzz_1e21_V_per_m2": 0.61, "asymmetry": 0.52}, "C2": {"Vzz_1e21_V_per_m2": 0.4, "asymmetry": 0.74}, "S1": {"Vzz_1e21_V_per_m2": 3.04, "asymmetry": 0.23, "isotope": "33S", "quadrupole_coupling_size_MHz": 5.1, "highest_NQR_line_MHz": 2.58}, "S2": {"Vzz_1e21_V_per_m2": 3.05, "asymmetry": 0.22, "isotope": "33S", "quadrupole_coupling_size_MHz": 5.12, "highest_NQR_line_MHz": 2.58}}}, "ground_state": {"method": "r²SCAN", "program": "dft", "energy_above_hull_meV_per_atom": 14, "magnetic_order": "none"}, "notes_on_the_results": {"notes": ["At Hf1, Hf2, C1, C2, S1 and S2, a coarser mesh of k-points may change the gradient by up to a quarter, or by 0.04 × 10²¹ V/m² where it is small."]}, "run_times": {"this_property": ["r²SCAN single point with electric field gradients, 2 runs (24 atoms): 26 s (288 k-points) and 1.9 min (605 k-points) on 16 vCPUs."]}}